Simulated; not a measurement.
{"formula": "Cu(C4H4N2)(SCN)", "space_group": "P2_1", "property": "effective masses", "method": {"name": "r²SCAN+rVV10 without spin–orbit coupling or phonons, as the bare bands' conductivity masses, averaged over each edge's carriers at 300 K", "program": "The DFT code and BoltzTraP2 26.3.1"}, "notes": ["The layers lie in the ab plane.", "A carrier's mass is the harmonic mean over directions.", "The distance to the next band is the least at one k-point, among the states within 0.1 eV of the edge.", "A density-of-states mass gives the effective density of states at 300 K, and can lie under the conductivity mass where a band isn't parabolic.", "Values are capped at 50 mₑ. A heavier mass is only rough, and the interpolation's noise can make it far too light.", "Coordinates of k are in the reciprocal axes of the conventional cell.", "The remaining notes are on the crystal's structure and ground state.", "r²SCAN+rVV10 puts Cu's and Ag's filled d levels too high, so such a compound's gap is typically 0.6 to 1.1 eV too narrow, and can close."], "caution": "Some of these results are doubtful; see the notes after them.", "values": {"electron_mass_mₑ": 13, "electron_masses_by_direction_mₑ": {"along b": 7.9, "at 2° from a": 11, "at 2° from the normal to the ab plane": "over 50"}, "electron_mass_within_layers_mₑ": 9.3, "electron_density_of_states_mass_mₑ": 12, "effective_density_of_conduction_states_at_300_K_per_cm3": 1e+21, "conduction_bottom_at": "zone-boundary point k = (0, 0, 0.5)", "distance_to_the_next_conduction_band_eV": 0.0, "hole_mass_mₑ": 2.1, "hole_masses_by_direction_mₑ": {"along b": 0.91, "along a": 3.0, "normal to the ab plane": "over 50"}, "hole_mass_within_layers_mₑ": 1.4, "hole_density_of_states_mass_mₑ": 4.8, "effective_density_of_valence_states_at_300_K_per_cm3": 2.6e+20, "valence_top_at": "zone-boundary point k = (0, 0, 0.5)", "distance_to_the_next_valence_band_eV": 0.02}, "structure": {"cell": {"a": 3.695, "b": 10.457, "c": 8.198, "beta": 98.17}, "sites": [["Cu", "2a", 0.2016, 0, 0.0967], ["C", "2a", 0.1078, 0.8489, 0.5483], ["C", "2a", 0.194, 0.7192, 0.5462], ["C", "2a", 0.2881, 0.2895, 0.0848], ["C", "2a", 0.3052, 0.6728, 0.404], ["C", "2a", 0.3201, 0.7581, 0.2753], ["N", "2a", 0.1264, 0.928, 0.4229], ["N", "2a", 0.2335, 0.8818, 0.2854], ["N", "2a", 0.2443, 0.1789, 0.097], ["H", "2a", 0.019, 0.893, 0.6557], ["H", "2a", 0.1707, 0.6583, 0.6508], ["H", "2a", 0.3812, 0.5738, 0.3914], ["H", "2a", 0.403, 0.7285, 0.1595], ["S", "2a", 0.3452, 0.4447, 0.0697]], "relaxed_in": "r²SCAN+rVV10", "starting_structure": "a measured one from the Crystallography Open Database"}, "ground_state": {"method": "r²SCAN+rVV10", "program": "dft", "energy_above_hull_meV_per_atom": 309, "magnetic_order": "none"}, "notes_on_the_results": {"notes": ["Electrons, whose edge lies at the zone-boundary point k = (0, 0, 0.5): 7.93 mₑ along b, 11.2 at 2° from a and 92 at 2° from the normal to the ab plane, with a harmonic mean of 13.3. Within the layers the mass runs from 7.93 mₑ along b to 11.2 along a, with a harmonic mean of 9.30. Their density-of-states mass, with all bands and valleys, is 11.7 mₑ. At the edge's own wavevector, the next band lies 0.15 eV higher. Among the states within 0.1 eV of the edge, that vertical distance falls to zero.", "Holes, whose edge lies at the zone-boundary point k = (0, 0, 0.5): 0.91 mₑ along b, 3.04 along a and 1400 normal to the ab plane, with a harmonic mean of 2.10. Within the layers the mass runs from 0.91 mₑ along b to 3.04 along a, with a harmonic mean of 1.40. Their density-of-states mass, with all bands and valleys, is 4.81 mₑ. At the edge's own wavevector, the next band lies 0.03 eV lower. Among the states within 0.1 eV of the edge, that vertical distance falls to about 0.02 eV.", "The gap of these bands, 1.48 eV, is well under HSE06's with spin–orbit coupling, 2.50, so their edges may be other states than the real ones, or have other shapes.", "The remaining notes are on the crystal's structure and ground state.", "Its volume ends 7% smaller than in the measured structure from which it began. The calculation leaves out thermal and zero-point expansion."], "on_the_method": {"known_error": "We have no test on bands as narrow as its electrons', whose masses depend strongly on the functional, and whose real carriers often hop as small polarons."}}, "run_times": {"this_property": ["r²SCAN+rVV10 single point with band energies, 5 runs (28 atoms, 36 k-points): from 15 s (bands at 62 k-points) to 38 s (bands at 320 k-points) on 16 vCPUs (AMD EPYC), summing to 2.4 min.", "r²SCAN+rVV10 single point with band energies (28 atoms, 36 k-points, bands at 1 k-point): 19 s on 4 vCPUs (AMD EPYC).", "BoltzTraP2, band interpolation and Boltzmann transport (28 atoms, 7 bands, 569 irreducible k-points): 4 s on 4 vCPUs (Intel Xeon).", "Together these used 39 vCPU-minutes."]}}